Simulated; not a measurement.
{"title": "On GaN(0001), with three Cl for every four top Ga atoms, one Ga atom takes 1 NMe₂ in exchange for the surface's halide", "sort": "ligand exchange", "process": "A model of a step in thermal atomic layer etching. Materials and reagents are varied systematically, so this pair needn't be a known or workable etch.", "surface": "GaN(0001), with three Cl for every four top Ga atoms. The reacting atom is one of the top Ga atoms, chosen for its bonds to Cl. It starts with 3 N and 2 Cl as neighbours, of which no Cl is terminal.", "notation": "Each energy is that of its equation's right side less the left, so it's negative where energy is released. What isn't in square brackets is a gas. NMe₂ is dimethylamide.", "series": [{"series": "On chlorides, heavier halides and chlorinated surfaces, a metal atom takes 1 NMe₂ in exchange for the surface's halide", "what_changes": "the surface", "here": "GaN(0001), with three Cl for every four top Ga atoms"}, {"series": "On GaN(0001), with three Cl for every four top Ga atoms, one Ga atom takes 1 of an anionic ligand in exchange for the surface's halide", "what_changes": "the ligand", "here": "NMe₂"}, {"series": "On GaN(0001), with three Cl for every four top Ga atoms, one Ga atom takes one NMe₂ after another", "what_changes": "their number", "here": 1}], "method": {"slab": "The slab was cut from the bulk crystal, with 4 bilayers, and H on three in four of the back's N atoms, which fills its bands. The lowest 2 bilayers and those H are held. For this record DFT relaxed all but the 57 held atoms of the slab's 114 (Ga₄₈N₄₈H₉Cl₉), in a periodic cell of 11.01 by 11.01 Å at 120° (1.05 nm²) that is 32.5 Å high.", "dft": "Plane-wave PAW DFT in our DFT code, with a cutoff of 570 eV (around which the plane waves fade out), a 2×2 mesh of k-points shifted from Γ by 0.5 and 0.5 of a step, Gaussian smearing of 0.02 eV and a dipole correction. Each gas is one molecule in a box, at the same cutoff. Structures were converged on r²SCAN+rVV10's own forces, to 0.03 eV/Å unless a doubt says otherwise, by our optimiser, in which a learned potential only chooses the next point. Each energy is then a single point with a search for lower electronic states, magnetic ones included. The values in HSE06-D3(BJ), rev-vdW-DF2, RPBE and ωB97M-V are such single points on r²SCAN+rVV10's structures, and not those methods' own minima or saddles. RPBE has no dispersion term, so can put a state that dispersion binds, as it does a large adsorbed molecule, far too high.", "search": "Each changed surface was searched with the potential PET-MAD-S 1.6, learned from r²SCAN without spin, with D3(BJ) added, in 144 relaxations from random starts, short hot dynamics, ligands placed anew and hops of anions. Only forms in which every ligand is whole and bonded to the reacting atom, and no other metal atom has moved by over 1.6 Å, were counted. Molecules' shapes and spins were searched with the learned potential OrbMol-v2. DFT relaxed the lowest one or few of each, and its own lowest is given. A lower form may exist."}, "known_errors": ["This sort missed our check against the temperatures at which chlorosilanes and TiCl₄ begin to etch fluoride powders, which tests only an order. Over 17 cases, the energy of an atom's whole removal from one flat face in r²SCAN+rVV10 put 28 of 38 like pairs (74%) in the measured order, where the mark was 75% and chance gives 50%. Those cases rest on seven slabs, and no other ligand or sort of surface was tested.", "A search with twice the effort and another seed led DFT to a form of one of the changed surfaces over 0.1 eV lower in 11 of 46 repeated cases (by up to 1.33 eV). Those repeats were made without any deeper search. On halides, slabs with 1.5 to 2.1 times the atoms changed 12 cases' energies by 0.076 eV on average (2.1% of their mean size), and by at most 0.22. VASP, on the same structures and where it found the same total moments, changed 26 cases' energies by 0.035 eV on average (1.3% of their mean size), and by at most 0.18. A finer k-mesh changed 24 cases' energies by 0.007 eV on average (0.2% of their mean size), and by at most 0.08.", "With two or more ligands on the atom, one search alone can miss a far lower form. ", "Molecules and crystals passed our check of the changes between like cases, against measured or tabulated enthalpies, which include the vibrations that these energies lack. r²SCAN+rVV10's mean errors, with their shares of the enthalpies' mean size, were 0.17 eV (5%) for 19 sublimations of halides, 0.10 eV (9%) for 13 gaseous dimers and adducts, 0.31 eV (33%) for 9 gas reactions that each exchange two to four F for Cl (half of it from InF₃ alone) and 0.33 eV (35%) for 4 reactions that form gaseous acetylacetonates. In the first two groups its values mostly lie above the enthalpies. On r²SCAN+rVV10's structures the four shares were 4, 8, 50 and 52% in HSE06-D3(BJ); 11, 10, 39 and 46% in rev-vdW-DF2; 43, 42, 41 and 53% in RPBE; 4, 5, 35 and 24% in ωB97M-V.", "Energies are electronic ones, extrapolated to no smearing, with no zero-point, thermal or entropy terms and no spin–orbit coupling. They hold for this slab and coverage, and the slab's size wasn't varied for this case.", "These are differences between minima. No barrier was calculated, nor any decomposition of the ligands, and each gas is the one written molecule, though some would condense or form larger ones."], "doubts": ["The slab is undoped, so the field of the crystal's spontaneous polarisation isn't screened by carriers."], "values": [{"quantity": "energy to take up the last ligand from its acid", "definition": "[the starting surface] + HNMe₂ → [the surface with 1 NMe₂ on its Ga atom and 1 Cl fewer] + HCl", "eV": {"r²SCAN+rVV10": 1.24, "HSE06-D3(BJ)": 1.27, "rev-vdW-DF2": 1.23, "RPBE": 2.03, "ωB97M-V": 1.2}, "agreement": "The 4 methods with dispersion agree on the sign, and span 0.07 eV, or 6% of r²SCAN+rVV10's value. RPBE, without dispersion, has the same sign as r²SCAN+rVV10."}], "notes": ["With 1 NMe₂, 1 of the surface's own Cl has gone to a new site, and that state's energy includes this, on which the methods can differ much."], "states": {"about": "All of these are r²SCAN+rVV10's, unless a key names another method. An atom's number is its place in the cell, and a bonded neighbour is any atom within about 1.3 times the sum of the covalent radii. A slab's gap and edges are those of the whole thin slab at its k-points, surface states and underside included, so they aren't the material's own. Those points omit Γ, so they can overstate even the slab's gap, and serve only to compare states. The dipole is the whole cell's, and is positive where its positive end is on top. Numbers differ from state to state. Positions are those of the reacting atom, its ligands and their bonded neighbours, or of the atoms around a vacancy, with the vacuum along +z.", "each": [{"state": "the starting surface", "formula": "Ga₄₈N₄₈H₉Cl₉", "bonded_neighbours_Å": {"Ga90": "N74 1.95, N78 1.97, N81 1.98, Cl111 2.58, Cl107 2.64"}, "bonds_that_tie_it_to_the_surface_Å": {"Ga90": [1.95, 1.97, 1.98, 2.58, 2.64]}, "bader_charges_e": {"Ga90": 1.68}, "gap_eV": {"r²SCAN+rVV10": 3.03, "HSE06-D3(BJ)": 3.75}, "band_edges_from_the_vacuum_eV": {"r²SCAN+rVV10": {"highest_filled": -7.92, "lowest_empty": -4.89}, "HSE06-D3(BJ)": {"highest_filled": -8.5, "lowest_empty": -4.75}}, "dipole_e_Å": -2.03, "positions_Å": "N74 3.71 -0.10 14.73; N78 3.63 3.10 14.79; N81 6.39 1.68 14.70; Ga90 4.57 1.50 15.44; Cl107 2.76 0.96 17.29; Cl111 6.00 0.35 17.26"}, {"state": "the surface with 1 NMe₂ on its Ga atom and 1 Cl fewer", "formula": "Ga₄₈C₂H₁₅N₄₉Cl₈", "other_starts_relaxed_by_dft_lie_higher_by_eV": [0.0, 0.08, 0.29], "bonded_neighbours_Å": {"Ga90": "N74 1.97, N81 2.00, N78 2.02, N114 2.10"}, "bonds_that_tie_it_to_the_surface_Å": {"Ga90": [1.97, 2.0, 2.02]}, "ligands'_bonds_to_metal_atoms_Å": ["NMe₂: N114–Ga86 2.12, N114–Ga90 2.10"], "rise_from_its_starting_place_Å": 0.1, "bader_charges_e": {"Ga90": 1.66, "N114": -1.22, "sum over the ligands": -0.43}, "gap_eV": {"r²SCAN+rVV10": 2.88, "HSE06-D3(BJ)": 3.61}, "band_edges_from_the_vacuum_eV": {"r²SCAN+rVV10": {"highest_filled": -7.23, "lowest_empty": -4.35}, "HSE06-D3(BJ)": {"highest_filled": -7.81, "lowest_empty": -4.2}}, "dipole_e_Å": -1.72, "positions_Å": "N74 3.53 -0.03 14.73; N78 3.79 3.13 14.76; N81 6.40 1.52 14.79; Ga86 4.64 -1.48 15.52; Ga90 4.55 1.43 15.54; N114 4.82 -0.01 17.04; C115 3.74 -0.26 18.02; C116 6.00 0.14 17.90; H117 3.63 0.58 18.70; H118 3.99 -1.15 18.60; H119 2.79 -0.45 17.55; H120 5.79 0.88 18.68; H121 6.85 0.55 17.36; H122 6.27 -0.81 18.36"}, {"state": "HNMe₂", "formula": "C₂H₇N", "bonded_neighbours_Å": {"H1": "N2 1.01"}, "bader_charges_e": {"H1": 0.34, "N2": -1.03}}, {"state": "HCl", "formula": "HCl", "bonded_neighbours_Å": {"H1": "Cl2 1.28"}, "bader_charges_e": {"H1": 0.29, "Cl2": -0.29}}]}, "run_times": ["r²SCAN+rVV10 relaxation in our DFT code, with the learned potential PET-MAD choosing the steps, 5 runs (114 to 122 atoms): 104 to 307 s each on 16 vCPUs (AMD EPYC, Intel Xeon).", "r²SCAN+rVV10 single point in our DFT code, with a search for lower electronic states, 5 runs (114 to 122 atoms): 192 to 464 s each on 16 vCPUs (AMD EPYC, Intel Xeon).", "search for low forms with the learned potential PET-MAD and D3(BJ), 2 runs (114 to 122 atoms): 1,516 to 3,644 s each on 16 vCPUs (AMD EPYC).", "rev-vdW-DF2 single point in our DFT code, with a search for lower electronic states, 2 runs (114 to 122 atoms): 173 to 210 s each on 16 vCPUs (AMD EPYC 9755, Intel Xeon).", "RPBE single point in our DFT code, with a search for lower electronic states, 2 runs (114 to 122 atoms): 128 to 155 s each on 16 vCPUs (AMD EPYC, Intel Xeon 6975P-C).", "HSE06-D3(BJ) single point in our DFT code, with a search for lower electronic states, 2 runs (114 to 122 atoms): 27 to 30 s each on one H100.", "ωB97M-V single point in our DFT code, with a search for lower electronic states, 2 runs (114 to 122 atoms): 75 to 77 s each on one H100.", "search for a molecule's low forms with the learned potential OrbMol-v2, 2 runs (2 to 10 atoms): 9 to 17 s each on 8 vCPUs (AMD EPYC).", "r²SCAN+rVV10 relaxation of a molecule in our DFT code, with the learned potential OrbMol-v2 choosing the steps, 2 runs (2 to 10 atoms): 13 to 17 s each on 16 vCPUs (AMD EPYC).", "r²SCAN+rVV10 single point of a molecule in our DFT code, with a search for lower electronic states, 2 runs (2 to 10 atoms): 37 to 39 s each on 8 vCPUs (AMD EPYC).", "rev-vdW-DF2 single point of a molecule in our DFT code, with a search for lower electronic states, 2 runs (2 to 10 atoms): 21 to 26 s each on 8 vCPUs (AMD EPYC).", "RPBE single point of a molecule in our DFT code, with a search for lower electronic states, 2 runs (2 to 10 atoms): 9 to 13 s each on 8 vCPUs (AMD EPYC).", "HSE06-D3(BJ) single point of a molecule in our DFT code, with a search for lower electronic states, 2 runs (2 to 10 atoms): 17 to 29 s each on 8 vCPUs (AMD EPYC).", "ωB97M-V single point of a molecule in our DFT code, with a search for lower electronic states, 2 runs (2 to 10 atoms): 60 to 83 s each on 8 vCPUs (AMD EPYC)."]}